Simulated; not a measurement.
{"formula": "C10H22Cl4N2Pt", "space_group": "P2_1/c", "property": "relaxed structure and formation energy", "method": {"name": "r²SCAN+rVV10", "program": "dft", "known_error": "On molecular and organic crystals with hydrogen in our tests, none with a Hubbard U, it put 14 formation energies 0.1 eV per atom below their measured enthalpies, and made volumes 5% too small, on average. Its competing phases and elements may have used any of our builds. Put on one zero, their energies agreed within 0.13 meV per atom in nine of ten, but about one magnetic run in fifty ended in another state."}, "notes": ["The values with spin–orbit coupling rest on a further run, with no atom moved. All the others leave it out.", "The hull is built from a list of measured and predicted phases of these elements, in the same method. Most of those were relaxed by a learned potential and then loosely by DFT, which in a few left the potential's cell as it was.", "In our tests the cohesive energies of 22 transition metals missed by 0.4 eV per atom on average, and a compound carries its elements' errors in proportion.", "The formation energy leaves out zero-point energy, which matters with so much hydrogen, and in our tests those of compounds rich in N–H bonds lay 0.06 to 0.19 eV per atom below their measured enthalpies.", "The cohesive energy is relative to free atoms, and not to free molecules.", "An organic compound can lie far above the hull and still keep, since its bonds change only over high barriers.", "The groups are judged by their atoms' distances, and leave out bonds to metals.", "A label such as H1 counts that element's sites, in the structure's order.", "The formation energy is relative to N₂ molecules, H₂ molecules, fcc Pt, graphite and Cl₂ molecules.", "Our list of phases has no other structure of this formula, so none was compared.", "In a crystal of molecules, the gap in r²SCAN+rVV10 was typically 35 to 45% narrower than by G₀W₀ in our tests.", "With spin–orbit coupling a gap in r²SCAN+rVV10 is usually too narrow, so it needn't be nearer the real one than the gap without."], "structure": {"cell": {"a": 5.979, "b": 10.567, "c": 12.444, "beta": 113.72}, "sites": [["N", "4e", 0.4223, 0.0248, 0.7734], ["H", "4e", 0.0845, 0.0279, 0.6325], ["H", "4e", 0.187, 0.1775, 0.6951], ["H", "4e", 0.2187, 0.0369, 0.3077], ["H", "4e", 0.2194, 0.1608, 0.5042], ["H", "4e", 0.2764, 0.5722, -0.004], ["H", "4e", 0.3336, 0.6593, 0.2104], ["H", "4e", 0.3473, 0.0096, 0.834], ["H", "4e", 0.3589, 0.1803, 0.3722], ["H", "4e", 0.3694, 0.1392, 0.1756], ["H", "4e", 0.4232, 0.5794, 0.6865], ["H", "4e", 0.4875, 0.6746, 0.8837], ["Pt", "2a", 0, 0, 0], ["C", "4e", 0.2439, 0.0899, 0.6673], ["C", "4e", 0.3549, 0.111, 0.579], ["C", "4e", 0.395, 0.0853, 0.3484], ["C", "4e", 0.4376, 0.5125, 0.0422], ["C", "4e", 0.4975, 0.6002, 0.2423], ["Cl", "4e", 0.0151, 0.6463, 0.6405], ["Cl", "4e", 0.2228, 0.6372, 0.4368]], "relaxed_in": "r²SCAN+rVV10", "before_relaxation": {"source": "a measured one from the Crystallography Open Database", "space_group": "P2_1/c", "cell": {"a": 5.992, "b": 10.766, "c": 12.532, "beta": 112.87}, "sites": [["N", "4e", 0.4205, 0.0261, 0.7723], ["H", "4e", 0.1009, 0.0445, 0.6339], ["H", "4e", 0.2067, 0.1724, 0.6918], ["H", "4e", 0.2449, 0.04, 0.3153], ["H", "4e", 0.2466, 0.1543, 0.5134], ["H", "4e", 0.2907, 0.5607, 0.0029], ["H", "4e", 0.3471, 0.6493, 0.2092], ["H", "4e", 0.3513, 0.0151, 0.8238], ["H", "4e", 0.367, 0.1648, 0.3734], ["H", "4e", 0.3951, 0.1368, 0.1913], ["H", "4e", 0.4455, 0.5725, 0.6937], ["H", "4e", 0.497, 0.6651, 0.8858], ["Pt", "2a", 0, 0, 0], ["C", "4e", 0.2484, 0.0926, 0.6686], ["C", "4e", 0.3616, 0.1122, 0.5807], ["C", "4e", 0.3986, 0.083, 0.35], ["C", "4e", 0.437, 0.5112, 0.0426], ["C", "4e", 0.4895, 0.5968, 0.2401], ["Cl", "4e", 0.0146, 0.6448, 0.6384], ["Cl", "4e", 0.217, 0.6344, 0.4345]]}}, "values": {"formation_energy_eV_per_atom": -0.316, "energy_above_hull_meV_per_atom": 72, "cohesive_energy_eV_per_atom": 4.15, "band_gap_eV": 2.66, "gap_is_direct": true, "least_direct_gap_eV": 2.66, "density_g_per_cm3": 2.34, "volume_Å3_per_atom": 9.23, "magnetic_order": "none", "formation_energy_with_spin_orbit_eV_per_atom": -0.315, "band_gap_with_spin_orbit_eV": 2.45, "least_direct_gap_with_spin_orbit_eV": 2.45, "covalent_groups_of_non_metals_per_formula_unit": {"C10H22N2": 1}, "dimensions_of_bonding": 0, "is_polar": false, "nearest_neighbours_Å": {"N–H": 1.03, "H–C": 1.09, "Pt–Cl": 2.31}, "neighbours": {"N": "2 H at 1.03 Å (107° apart) and 2 C at 1.49 and 1.50 Å (C–N–C 111°)", "H1, H2, H3, H4, H5, H6, H8, H9 and H11": "1 C at 1.09 to 1.10 Å", "H7 and H10": "1 N at 1.03 Å, facing 1 Cl at 2.32 to 2.38 Å (N–H···Cl 147 to 156°)", "Pt": "4 Cl at 2.31 Å [PtCl₄ square]", "C1 and C5": "2 H at 1.09 Å (108 to 110° apart), 1 N at 1.49 to 1.50 Å and 1 C at 1.51 to 1.52 Å (N–C–C 110 to 111°)", "C2 and C3": "2 H at 1.09 to 1.10 Å (106 to 107° apart) and 2 C at 1.51 to 1.53 Å (C–C–C 112 to 113°)", "C4": "1 H at 1.10 Å and 3 C (2 at 1.53 and 1 at 1.54 Å)", "Cl1 and Cl2": "1 Pt at 2.31 Å"}, "lowest_mixture_of_other_formulas": [{"formula": "CH4", "space_group": "I-43m", "share_of_atoms": 0.449, "formation_energy_eV_per_atom": -0.258, "structure_is_from": "the Materials Project"}, {"formula": "(NH4)2PtCl6", "space_group": "P2_1/c", "share_of_atoms": 0.218, "formation_energy_eV_per_atom": -0.754, "structure_is_by_analogy": true}, {"formula": "C", "share_of_atoms": 0.167}, {"formula": "NH4Cl", "space_group": "P-43m", "share_of_atoms": 0.154, "formation_energy_eV_per_atom": -0.706, "structure_is_from": "the Materials Project"}, {"formula": "Pt", "share_of_atoms": 0.013}], "energy_above_that_mixture_meV_per_atom": 72}, "measured": ["Measured at 173 K: a = 5.992 Å, b = 10.766 Å, c = 12.532 Å and β = 112.87° (Angeloni and Orpen, Chemical Communications, 2001; COD 7114746). The relaxed volume is 3.4% smaller. In the measured cell, the relaxed fractional coordinates put every atom but H within 0.06 Å of its measured place, and every H within 0.21 Å. A measured place of H is often rough, above all where it was found with X-rays, which hardly see H and put it too near the atom that it is bonded to."], "notes_on_the_results": {"notes": ["DFT reaches this structure both by itself and after a learned potential has taken the relaxation's first steps. No distortion of lower symmetry was looked for, except any that an order of spins or orbitals brings, so the crystal may be unstable against one.", "The strongest bonds, judged by their lengths, form separate C₁₀H₂₂N₂ and PtCl₄ groups, and the shortest contact between those is H–H at 2.16 Å. That joins two of one kind of part, and not parts of different kinds. Between atoms other than H it is N–Cl at 3.23 Å.", "No moments survive from a start with parallel spins.", "The band gap is direct, at the zone-boundary point k = (0.5, 0, 0). The conduction bands are as low at a point near k = (0.28, 0, 0), to within 0.01 eV. Here k is in the reciprocal axes of the conventional cell."]}, "run_times": {"relaxation_and_ground_state": ["The learned potential PET-MAD, first guess at the structure, which DFT may not use (78 atoms): 44 s on 4 vCPUs (AMD EPYC).", "r²SCAN+rVV10 single point, 3 runs (78 atoms): from 8 s (8 k-points) to 11 s (16 k-points, spin-polarised) on 16 vCPUs (AMD EPYC), summing to 30 s.", "r²SCAN+rVV10 relaxation, 4 runs (78 atoms): from 14 s (8 k-points, 6 steps) to 16 s (60 k-points, 2 steps) on 16 vCPUs (AMD EPYC), summing to 61 s.", "r²SCAN+rVV10 single point with band energies, 2 runs (78 atoms, 16 k-points): 10 s (bands at 15 k-points) and 21 s (bands at 63 k-points) on 16 vCPUs (AMD EPYC).", "r²SCAN+rVV10+SOC single point with band energies, 2 runs (78 atoms, 8 k-points): 28 s (bands at 14 k-points) and 28 s (with a search for the band edges over many further k-points) on 16 vCPUs (AMD EPYC).", "Together these used 50 vCPU-minutes."]}}